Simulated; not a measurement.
{"material": "amorphous Sn₀.₆Zr₀.₄O₂ on GaP", "family": "amorphous insulators on silicon, germanium and other cubic channels", "design": {"channel": "GaP", "host": "Sn", "guest": "Zr", "share": 0.4, "nitrogen": 0}, "what": "one periodic stack of amorphous Sn₀.₆Zr₀.₄O₂ and GaP(001), with two interfaces", "formula": "Ga48Sn24Zr16O92P40", "method": "A stack is periodic, with two abrupt interfaces on GaP(001), and has no native oxide, interlayer, hydrogen or fixed charge. Both of the channel's faces end in Ga. The insulator has just enough extra anions to take the electrons of the faces' cut bonds. The insulator was melted and quenched between the faces by the learned potential PET-MAD, with every mass set to 25 u, under restraints that keep the channel whole, its back bonds free of anions, the anions apart and the film unpolarised. Then r²SCAN relaxed it for up to about eight steps at one k-point, with the channel's inner planes held, and lined up the two sides by the potentials at their atoms. The insulator's edges are medians over 6 cells of the glass alone, which PET-MAD quenched and r²SCAN relaxed. They are from PBE0 with 1/ε∞ of exact exchange, in one snapshot of PET-MAD's zero-point and 300 K vibrations. The channel's edges are HSE06's at r²SCAN's lattice, with the valence edge raised as spin–orbit coupling raises r²SCAN's. The code is our DFT code, but for the channel's lattice and spin–orbit shift and the glass's ε∞, which are VASP's.", "check_against_measurements": {"summary": "This method failed its check, against internal photoemission from one group on 12 channels and photoemission from seven groups on silicon. Between channels, a change in the insulator's conduction edge over the channel's valence edge was 0.68 eV off (root mean square), where 0.5 was allowed and predicting no change gives 0.70. A change of insulator was 0.69 eV off for electrons, against 0.64, and 0.87 for holes, against 0.92. Without silica, both were about twice as far off as predicting no change. Against internal photoemission, the conduction edges of insulators other than silica lay 0.5 eV too low on silicon, on average, and 0.5 eV too high on germanium. Barriers for holes were 0.7 eV too high on average, and Al₂O₃'s and HfO₂'s on silicon 0.9 to 2.3 eV too high. Nine of the alloy channels weren't compared, SiGe among them. The channel's gap, which the barrier for electrons subtracts, is unchecked, as are the density, the permittivity and the bonds.", "properties": {}}, "caveats": ["The potential feels no long-range field, and it sets where the ions near the interface end up, and so the interface's dipole. Melting eight pairs again in r²SCAN moved their mean barriers by up to 0.7 eV, and the standard errors leave that out.", "A stack has a gap if r²SCAN gives it over 0.3 eV at its one k-point. The others are averaged in, and the mean is unsound if they are the majority.", "By our own rule, a cell is partly crystallised if its cations' strongest Bragg peak is over half a perfect crystal's. Glassy ones have 0.15 to 0.4 of it, and some lie between.", "The hybrid's gaps of these glasses can miss those of real films by about 2 eV either way. Silica's is 9.9 eV against a measured 8.9 (Afanas'ev and Stesmans, 2000)."], "this_stack": {"electron_barrier_ev": -1.103, "hole_barrier_ev": 3.142, "r2scan_gap_at_one_k_point_ev": 0.675}, "mean_of_all_stacks": {"electron_barrier_ev": -0.644, "hole_barrier_ev": 2.68, "percent_with_a_gap": 90.0}, "partly_crystallised": false, "strongest_bragg_peak_of_the_cations": 0.272, "mean_atom_of_the_channel_faces": {"bonds_to_insulator_anions": 2.062, "bonds_to_insulator_cations": 0.0, "bonds_along_the_face": 0.0, "share_with_under_four_bonds": 0.0}, "largest_force_left_ev_angstrom": 0.18, "quench_ps": 14.4, "structure_from_learned_potential": {"lattice_angstrom": [[10.9, 0.0, 0.0], [0.0, 10.9, 0.0], [0.0, 0.0, 31.596]], "sites_fractional": [["Ga", 0.9922, 0.9958, 0.4304], ["Ga", 0.2312, 0.2637, 0.4368], ["Ga", 0.0141, 0.4972, 0.4283], ["Ga", 0.2391, 0.7142, 0.4326], ["Ga", 0.5126, 0.0179, 0.4348], ["Ga", 0.7499, 0.23, 0.4351], ["Ga", 0.4859, 0.4776, 0.4327], ["Ga", 0.7745, 0.7893, 0.4345], ["P", 0.1255, 0.3709, 0.3831], ["P", 0.3657, 0.1278, 0.3949], ["P", 0.1307, 0.8681, 0.3926], ["P", 0.3833, 0.621, 0.3865], ["P", 0.6338, 0.3729, 0.3934], ["P", 0.8731, 0.1235, 0.3862], ["P", 0.6266, 0.8853, 0.389], ["P", 0.8776, 0.6322, 0.3923], ["Ga", 0.9974, 0.2485, 0.3441], ["Ga", 0.2523, 0.9984, 0.3484], ["Ga", 0.0017, 0.7494, 0.347], ["Ga", 0.2528, 0.4999, 0.3442], ["Ga", 0.4979, 0.2494, 0.349], ["Ga", 0.7483, 0.0019, 0.344], ["Ga", 0.504, 0.7543, 0.346], ["Ga", 0.7538, 0.5047, 0.3484], ["P", 0.125, 0.125, 0.3019], ["P", 0.375, 0.375, 0.3019], ["P", 0.125, 0.625, 0.3019], ["P", 0.375, 0.875, 0.3019], ["P", 0.625, 0.125, 0.3019], ["P", 0.875, 0.375, 0.3019], ["P", 0.625, 0.625, 0.3019], ["P", 0.875, 0.875, 0.3019], ["Ga", 0.0, 0.0, 0.2587], ["Ga", 0.25, 0.25, 0.2587], ["Ga", 0.0, 0.5, 0.2587], ["Ga", 0.25, 0.75, 0.2587], ["Ga", 0.5, 0.0, 0.2587], ["Ga", 0.75, 0.25, 0.2587], ["Ga", 0.5, 0.5, 0.2587], ["Ga", 0.75, 0.75, 0.2587], ["P", 0.125, 0.375, 0.2156], ["P", 0.375, 0.125, 0.2156], ["P", 0.125, 0.875, 0.2156], ["P", 0.375, 0.625, 0.2156], ["P", 0.625, 0.375, 0.2156], ["P", 0.875, 0.125, 0.2156], ["P", 0.625, 0.875, 0.2156], ["P", 0.875, 0.625, 0.2156], ["Ga", 0.0, 0.25, 0.1725], ["Ga", 0.25, 0.0, 0.1725], ["Ga", 0.0, 0.75, 0.1725], ["Ga", 0.25, 0.5, 0.1725], ["Ga", 0.5, 0.25, 0.1725], ["Ga", 0.75, 0.0, 0.1725], ["Ga", 0.5, 0.75, 0.1725], ["Ga", 0.75, 0.5, 0.1725], ["P", 0.125, 0.125, 0.1294], ["P", 0.375, 0.375, 0.1294], ["P", 0.125, 0.625, 0.1294], ["P", 0.375, 0.875, 0.1294], ["P", 0.625, 0.125, 0.1294], ["P", 0.875, 0.375, 0.1294], ["P", 0.625, 0.625, 0.1294], ["P", 0.875, 0.875, 0.1294], ["Ga", 0.0038, 0.9962, 0.0864], ["Ga", 0.2571, 0.2464, 0.0824], ["Ga", 0.0029, 0.4951, 0.0873], ["Ga", 0.2574, 0.7445, 0.0868], ["Ga", 0.4989, 0.0015, 0.0803], ["Ga", 0.7526, 0.2504, 0.0862], ["Ga", 0.5077, 0.4941, 0.0857], ["Ga", 0.7452, 0.7614, 0.0848], ["P", 0.1231, 0.3703, 0.0411], ["P", 0.3782, 0.1277, 0.0315], ["P", 0.1433, 0.8806, 0.047], ["P", 0.3773, 0.6123, 0.044], ["P", 0.643, 0.3833, 0.0411], ["P", 0.8786, 0.1245, 0.0453], ["P", 0.6241, 0.8781, 0.0339], ["P", 0.8904, 0.6407, 0.0505], ["Ga", 0.0202, 0.22, 0.9994], ["Ga", 0.2424, 0.9775, 0.9886], ["Ga", 0.0265, 0.7481, 0.0061], ["Ga", 0.2307, 0.5123, 0.9987], ["Ga", 0.5267, 0.2583, 0.9941], ["Ga", 0.7402, 0.0392, 0.9963], ["Ga", 0.4856, 0.7349, 0.9953], ["Ga", 0.7755, 0.533, 0.0043], ["Zr", 0.2469, 0.3766, 0.7114], ["Zr", 0.1105, 0.1261, 0.6726], ["Sn", 0.2669, 0.7422, 0.9296], ["O", 0.8565, 0.5883, 0.6263], ["O", 0.1123, 0.6805, 0.6238], ["O", 0.882, 0.8984, 0.4576], ["O", 0.4652, 0.9638, 0.6121], ["O", 0.4827, 0.0055, 0.7161], ["O", 0.6042, 0.3141, 0.5599], ["O", 0.6567, 0.1762, 0.9691], ["O", 0.1563, 0.6571, 0.9793], ["O", 0.2507, 0.8804, 0.7598], ["O", 0.7316, 0.9188, 0.7367], ["Sn", 0.9805, 0.5489, 0.7601], ["Sn", 0.945, 0.7504, 0.6164], ["Sn", 0.8016, 0.7804, 0.774], ["Zr", 0.0086, 0.7189, 0.8542], ["O", 0.3225, 0.7107, 0.4843], ["O", 0.1675, 0.5719, 0.5399], ["O", 0.4581, 0.3725, 0.9509], ["Zr", 0.0325, 0.2628, 0.8243], ["O", 0.6052, 0.5054, 0.6761], ["Zr", 0.4089, 0.0805, 0.6644], ["O", 0.844, 0.6422, 0.8146], ["Zr", 0.8053, 0.2243, 0.9173], ["O", 0.4484, 0.6474, 0.7211], ["O", 0.1278, 0.1104, 0.8084], ["O", 0.9455, 0.0826, 0.6404], ["Sn", 0.5533, 0.5184, 0.7458], ["O", 0.6209, 0.1345, 0.7846], ["O", 0.4194, 0.6315, 0.9457], ["O", 0.4802, 0.543, 0.4881], ["O", 0.3184, 0.6488, 0.7991], ["O", 0.9052, 0.5809, 0.8855], ["Sn", 0.5683, 0.9607, 0.7703], ["Zr", 0.2145, 0.5259, 0.5961], ["Zr", 0.4398, 0.6326, 0.655], ["O", 0.047, 0.8973, 0.5993], ["O", 0.8211, 0.8476, 0.5824], ["O", 0.999, 0.1528, 0.5493], ["O", 0.8829, 0.1483, 0.8029], ["Sn", 0.7599, 0.2572, 0.7741], ["O", 0.8355, 0.0553, 0.9482], ["O", 0.1049, 0.091, 0.9736], ["O", 0.6456, 0.3618, 0.7382], ["O", 0.4822, 0.804, 0.7944], ["Zr", 0.7672, 0.4886, 0.8507], ["O", 0.2322, 0.9927, 0.6559], ["O", 0.3472, 0.677, 0.6031], ["O", 0.8882, 0.5093, 0.704], ["O", 0.5966, 0.5497, 0.8051], ["Sn", 0.6549, 0.1727, 0.524], ["Zr", 0.6407, 0.8834, 0.6047], ["O", 0.1515, 0.576, 0.4517], ["O", 0.6098, 0.7295, 0.6419], ["O", 0.9312, 0.388, 0.4612], ["O", 0.4619, 0.9211, 0.4806], ["O", 0.6142, 0.1364, 0.4609], ["O", 0.8037, 0.3283, 0.6363], ["O", 0.3661, 0.8487, 0.9733], ["O", 0.7264, 0.0469, 0.5628], ["O", 0.9088, 0.3501, 0.8728], ["Zr", 0.2291, 0.8352, 0.6171], ["O", 0.0805, 0.5717, 0.8144], ["O", 0.5402, 0.8157, 0.5497], ["O", 0.9373, 0.8448, 0.9729], ["O", 0.3179, 0.1851, 0.6149], ["O", 0.3578, 0.3785, 0.4501], ["O", 0.9645, 0.7284, 0.7471], ["Zr", 0.0058, 0.4642, 0.9213], ["Zr", 0.2804, 0.4992, 0.4981], ["O", 0.1718, 0.3565, 0.861], ["O", 0.2596, 0.8996, 0.5595], ["O", 0.3811, 0.7767, 0.8746], ["Sn", 0.48, 0.6506, 0.8393], ["O", 0.9528, 0.2884, 0.9505], ["O", 0.1713, 0.3271, 0.4908], ["O", 0.1664, 0.5577, 0.7343], ["O", 0.5244, 0.2362, 0.6506], ["O", 0.4687, 0.1308, 0.5373], ["O", 0.9533, 0.1096, 0.8825], ["O", 0.0783, 0.1257, 0.4559], ["O", 0.6945, 0.0038, 0.6482], ["O", 0.3215, 0.4781, 0.6617], ["O", 0.8081, 0.2175, 0.4916], ["O", 0.3769, 0.4254, 0.7575], ["O", 0.15, 0.8553, 0.8336], ["Sn", 0.6696, 0.3125, 0.6761], ["O", 0.1331, 0.6532, 0.8956], ["Sn", 0.0002, 0.249, 0.4953], ["O", 0.7038, 0.3988, 0.9126], ["O", 0.7014, 0.8938, 0.8169], ["Sn", 0.5065, 0.7302, 0.4917], ["Sn", 0.5533, 0.1763, 0.8428], ["O", 0.3059, 0.7581, 0.6762], ["Sn", 0.4389, 0.2743, 0.5823], ["O", 0.6742, 0.3242, 0.8292], ["Sn", 0.9488, 0.4234, 0.651], ["Sn", 0.911, 0.023, 0.5792], ["Sn", 0.3291, 0.8801, 0.8236], ["Sn", 0.323, 0.365, 0.9022], ["O", 0.1379, 0.3493, 0.7757], ["O", 0.2021, 0.4293, 0.9448], ["O", 0.9191, 0.8662, 0.8841], ["O", 0.0732, 0.3141, 0.6853], ["Zr", 0.2424, 0.4758, 0.8085], ["O", 0.2774, 0.1954, 0.7007], ["O", 0.4139, 0.226, 0.8774], ["O", 0.6409, 0.6151, 0.9797], ["O", 0.6713, 0.7108, 0.4707], ["O", 0.6983, 0.1074, 0.8749], ["O", 0.4437, 0.0271, 0.8198], ["Zr", 0.0858, 0.9646, 0.7777], ["Sn", 0.5691, 0.5176, 0.9331], ["Sn", 0.8348, 0.0008, 0.8462], ["O", 0.3768, 0.4955, 0.86], ["O", 0.3432, 0.4204, 0.5612], ["Sn", 0.4179, 0.958, 0.544], ["O", 0.6982, 0.6584, 0.7372], ["O", 0.0713, 0.4223, 0.6075], ["Zr", 0.8252, 0.0086, 0.689], ["O", 0.9337, 0.8946, 0.8035], ["O", 0.0233, 0.0332, 0.7188], ["O", 0.8894, 0.3973, 0.7895], ["O", 0.8539, 0.8069, 0.6693], ["O", 0.6201, 0.6063, 0.8803], ["Sn", 0.9972, 0.9716, 0.9329], ["O", 0.9067, 0.5145, 0.9678], ["Sn", 0.2802, 0.7096, 0.7375], ["O", 0.777, 0.1833, 0.7127], ["O", 0.1767, 0.9073, 0.9333], ["Sn", 0.7514, 0.6435, 0.677]]}, "structure_after_r2scan": {"lattice_angstrom": [[10.9, 0.0, 0.0], [0.0, 10.9, 0.0], [0.0, 0.0, 31.596]], "sites_fractional": [["Ga", 0.9912, 0.9958, 0.431], ["Ga", 0.2297, 0.2622, 0.4369], ["Ga", 0.0126, 0.4995, 0.4295], ["Ga", 0.239, 0.7161, 0.4321], ["Ga", 0.5085, 0.015, 0.4331], ["Ga", 0.7437, 0.2244, 0.4334], ["Ga", 0.484, 0.4768, 0.4313], ["Ga", 0.7751, 0.7903, 0.4355], ["P", 0.1223, 0.371, 0.3841], ["P", 0.3635, 0.1273, 0.3944], ["P", 0.1299, 0.869, 0.3929], ["P", 0.3828, 0.6218, 0.3863], ["P", 0.6329, 0.3719, 0.3929], ["P", 0.8726, 0.1217, 0.3861], ["P", 0.6266, 0.883, 0.3893], ["P", 0.8764, 0.633, 0.3932], ["Ga", 0.9969, 0.2481, 0.3439], ["Ga", 0.2506, 0.9978, 0.3477], ["Ga", 0.0011, 0.7494, 0.3471], ["Ga", 0.2508, 0.4987, 0.3444], ["Ga", 0.4974, 0.2487, 0.3484], ["Ga", 0.7475, 0.0003, 0.3438], ["Ga", 0.5041, 0.7537, 0.3455], ["Ga", 0.7543, 0.5049, 0.3481], ["P", 0.125, 0.125, 0.3019], ["P", 0.375, 0.375, 0.3019], ["P", 0.125, 0.625, 0.3019], ["P", 0.375, 0.875, 0.3019], ["P", 0.625, 0.125, 0.3019], ["P", 0.875, 0.375, 0.3019], ["P", 0.625, 0.625, 0.3019], ["P", 0.875, 0.875, 0.3019], ["Ga", 0.0, 0.0, 0.2587], ["Ga", 0.25, 0.25, 0.2587], ["Ga", 0.0, 0.5, 0.2587], ["Ga", 0.25, 0.75, 0.2587], ["Ga", 0.5, 0.0, 0.2587], ["Ga", 0.75, 0.25, 0.2587], ["Ga", 0.5, 0.5, 0.2587], ["Ga", 0.75, 0.75, 0.2587], ["P", 0.125, 0.375, 0.2156], ["P", 0.375, 0.125, 0.2156], ["P", 0.125, 0.875, 0.2156], ["P", 0.375, 0.625, 0.2156], ["P", 0.625, 0.375, 0.2156], ["P", 0.875, 0.125, 0.2156], ["P", 0.625, 0.875, 0.2156], ["P", 0.875, 0.625, 0.2156], ["Ga", 0.0, 0.25, 0.1725], ["Ga", 0.25, 0.0, 0.1725], ["Ga", 0.0, 0.75, 0.1725], ["Ga", 0.25, 0.5, 0.1725], ["Ga", 0.5, 0.25, 0.1725], ["Ga", 0.75, 0.0, 0.1725], ["Ga", 0.5, 0.75, 0.1725], ["Ga", 0.75, 0.5, 0.1725], ["P", 0.125, 0.125, 0.1294], ["P", 0.375, 0.375, 0.1294], ["P", 0.125, 0.625, 0.1294], ["P", 0.375, 0.875, 0.1294], ["P", 0.625, 0.125, 0.1294], ["P", 0.875, 0.375, 0.1294], ["P", 0.625, 0.625, 0.1294], ["P", 0.875, 0.875, 0.1294], ["Ga", 0.0014, 0.9978, 0.0866], ["Ga", 0.2519, 0.2472, 0.0827], ["Ga", 0.9996, 0.4971, 0.0871], ["Ga", 0.2552, 0.7454, 0.0863], ["Ga", 0.4943, 0.0031, 0.0821], ["Ga", 0.7496, 0.2527, 0.0865], ["Ga", 0.5023, 0.4968, 0.086], ["Ga", 0.7445, 0.7608, 0.0867], ["P", 0.116, 0.3682, 0.0403], ["P", 0.3684, 0.122, 0.0313], ["P", 0.1346, 0.8765, 0.0451], ["P", 0.3697, 0.6093, 0.0426], ["P", 0.6324, 0.3817, 0.0408], ["P", 0.8704, 0.1223, 0.0452], ["P", 0.623, 0.8808, 0.037], ["P", 0.8809, 0.6389, 0.0493], ["Ga", 0.0049, 0.2215, 0.9991], ["Ga", 0.2179, 0.986, 0.9877], ["Ga", 0.0157, 0.7436, 0.0047], ["Ga", 0.2209, 0.5062, 0.9958], ["Ga", 0.5124, 0.2528, 0.9955], ["Ga", 0.7301, 0.0368, 0.9972], ["Ga", 0.4918, 0.7404, 0.0021], ["Ga", 0.7548, 0.5342, 0.0047], ["Zr", 0.2226, 0.3849, 0.7048], ["Zr", 0.0843, 0.1243, 0.6735], ["Sn", 0.2509, 0.732, 0.9291], ["O", 0.8437, 0.5942, 0.6304], ["O", 0.0959, 0.6879, 0.6207], ["O", 0.8816, 0.8995, 0.459], ["O", 0.4433, 0.9569, 0.6124], ["O", 0.4543, 0.0097, 0.7154], ["O", 0.594, 0.317, 0.5564], ["O", 0.6439, 0.1717, 0.9698], ["O", 0.1439, 0.6507, 0.9777], ["O", 0.215, 0.8808, 0.7578], ["O", 0.7019, 0.9164, 0.7365], ["Sn", 0.9527, 0.5272, 0.7568], ["Sn", 0.9275, 0.7563, 0.6164], ["Sn", 0.7641, 0.7753, 0.7761], ["Zr", 0.9772, 0.7124, 0.8557], ["O", 0.3208, 0.7099, 0.4848], ["O", 0.1579, 0.5704, 0.5374], ["O", 0.4397, 0.3578, 0.9535], ["Zr", 0.9951, 0.2685, 0.8259], ["O", 0.5875, 0.5068, 0.6761], ["Zr", 0.3872, 0.0854, 0.6617], ["O", 0.8001, 0.6544, 0.8216], ["Zr", 0.777, 0.2163, 0.9187], ["O", 0.4149, 0.6412, 0.7189], ["O", 0.099, 0.1271, 0.8069], ["O", 0.9215, 0.0824, 0.6406], ["Sn", 0.5244, 0.5179, 0.7439], ["O", 0.5852, 0.1348, 0.7855], ["O", 0.358, 0.5649, 0.9303], ["O", 0.4791, 0.5421, 0.4875], ["O", 0.2828, 0.657, 0.7961], ["O", 0.885, 0.5697, 0.8846], ["Sn", 0.5375, 0.9625, 0.7697], ["Zr", 0.1979, 0.53, 0.5936], ["Zr", 0.4247, 0.6381, 0.6533], ["O", 0.0299, 0.9022, 0.5974], ["O", 0.8025, 0.8485, 0.5826], ["O", 0.9863, 0.158, 0.5504], ["O", 0.8488, 0.1487, 0.8024], ["Sn", 0.7213, 0.258, 0.7753], ["O", 0.8179, 0.0464, 0.9472], ["O", 0.0845, 0.0919, 0.9708], ["O", 0.6031, 0.3547, 0.7378], ["O", 0.4545, 0.8032, 0.7921], ["Zr", 0.737, 0.4869, 0.852], ["O", 0.209, 0.9984, 0.6535], ["O", 0.3311, 0.6804, 0.6017], ["O", 0.8514, 0.4806, 0.7034], ["O", 0.5655, 0.5485, 0.8032], ["Sn", 0.6486, 0.1748, 0.5219], ["Zr", 0.6228, 0.8819, 0.6055], ["O", 0.1539, 0.5767, 0.4507], ["O", 0.5969, 0.7304, 0.6435], ["O", 0.9326, 0.3999, 0.4664], ["O", 0.4555, 0.9195, 0.4794], ["O", 0.6086, 0.134, 0.4598], ["O", 0.7778, 0.3253, 0.6332], ["O", 0.3791, 0.8122, 0.9664], ["O", 0.7152, 0.0509, 0.5625], ["O", 0.8764, 0.3422, 0.8736], ["Zr", 0.2138, 0.8424, 0.6141], ["O", 0.0447, 0.5928, 0.8085], ["O", 0.5288, 0.816, 0.5501], ["O", 0.9305, 0.8339, 0.9679], ["O", 0.3092, 0.1823, 0.6103], ["O", 0.3565, 0.3781, 0.45], ["O", 0.8956, 0.6952, 0.7392], ["Zr", 0.9792, 0.4509, 0.9226], ["Zr", 0.279, 0.4994, 0.4964], ["O", 0.136, 0.3701, 0.8573], ["O", 0.2453, 0.9053, 0.5567], ["O", 0.3568, 0.7703, 0.8727], ["Sn", 0.4498, 0.6432, 0.8385], ["O", 0.9253, 0.2829, 0.9511], ["O", 0.1724, 0.3256, 0.4914], ["O", 0.1353, 0.5643, 0.728], ["O", 0.5072, 0.2399, 0.6485], ["O", 0.4636, 0.1274, 0.537], ["O", 0.9278, 0.1077, 0.8807], ["O", 0.0743, 0.1274, 0.4569], ["O", 0.6702, 0.0074, 0.6485], ["O", 0.3044, 0.4804, 0.6579], ["O", 0.8031, 0.2191, 0.4901], ["O", 0.3342, 0.4256, 0.7551], ["O", 0.1238, 0.8716, 0.8341], ["Sn", 0.6497, 0.3168, 0.676], ["O", 0.1133, 0.6564, 0.8927], ["Sn", 0.9976, 0.2527, 0.4955], ["O", 0.6806, 0.3962, 0.9139], ["O", 0.6706, 0.8979, 0.8169], ["Sn", 0.5048, 0.7287, 0.4911], ["Sn", 0.5185, 0.1761, 0.8443], ["O", 0.2881, 0.7647, 0.6737], ["Sn", 0.431, 0.2761, 0.58], ["O", 0.6373, 0.323, 0.8303], ["Sn", 0.9232, 0.4197, 0.6474], ["Sn", 0.8959, 0.0273, 0.5785], ["Sn", 0.3016, 0.8739, 0.8224], ["Sn", 0.2974, 0.3872, 0.9011], ["O", 0.0738, 0.3716, 0.7727], ["O", 0.1662, 0.4107, 0.9442], ["O", 0.8945, 0.8681, 0.8817], ["O", 0.0486, 0.3144, 0.6818], ["Zr", 0.2039, 0.4846, 0.8045], ["O", 0.2534, 0.2024, 0.6965], ["O", 0.3801, 0.2395, 0.8764], ["O", 0.6125, 0.6178, 0.9784], ["O", 0.6728, 0.7174, 0.4736], ["O", 0.6683, 0.1053, 0.8745], ["O", 0.4105, 0.025, 0.8206], ["Zr", 0.0593, 0.9744, 0.7798], ["Sn", 0.5418, 0.5058, 0.9353], ["Sn", 0.8065, 0.0001, 0.8451], ["O", 0.3447, 0.4891, 0.8492], ["O", 0.3356, 0.4245, 0.5617], ["Sn", 0.4066, 0.9565, 0.5414], ["O", 0.6563, 0.662, 0.7372], ["O", 0.0504, 0.4305, 0.6058], ["Zr", 0.7988, 0.0096, 0.69], ["O", 0.9054, 0.8915, 0.7988], ["O", 0.997, 0.0338, 0.7194], ["O", 0.8402, 0.4055, 0.7924], ["O", 0.8374, 0.8161, 0.6691], ["O", 0.5841, 0.5928, 0.8805], ["Sn", 0.982, 0.9692, 0.9308], ["O", 0.8831, 0.5139, 0.9673], ["Sn", 0.2507, 0.7137, 0.734], ["O", 0.7505, 0.1874, 0.7134], ["O", 0.1706, 0.9049, 0.9344], ["Sn", 0.7431, 0.6478, 0.6821]]}, "definitions": "The barrier for holes is the channel's valence edge less the insulator's, and that for electrons is the insulator's conduction edge less the channel's. By our own rule, the glass's valence edge passes over one filled level for every 20 anions, which in oxides usually puts it 0.2 to 0.7 eV under the highest, and with nitrogen can put it further. Its conduction edge passes over up to as many empty levels that are spread over fewer than ten atoms.", "run_times": ["r²SCAN and HSE06 on the channel's crystal in our DFT code (8 atoms): 15 s on 16 vCPUs (AMD EPYC).", "melt, quench and vibrations of the glass with PET-MAD, 6 runs (105 atoms): 2,007 to 2,516 s each on 4 vCPUs (AMD EPYC).", "r²SCAN relaxation of the glass in our DFT code, 6 runs (105 atoms): 172 to 466 s each on 16 vCPUs (AMD EPYC, Intel Xeon).", "levels of the glass in our DFT code, once with HSE06 and twice with dielectric-dependent PBE0, 6 runs (105 atoms): 337 to 797 s each on 16 vCPUs (AMD EPYC, Intel Xeon).", "melt and quench of the insulator on the channel with PET-MAD, 10 runs (220 atoms): 513 to 1,322 s each on 16 vCPUs (AMD EPYC, Intel Xeon).", "r²SCAN relaxation of the stack in our DFT code, 10 runs (220 atoms): 139 to 476 s each on 16 vCPUs (Intel Xeon)."]}